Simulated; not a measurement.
{"formula": "Pd9SnSb2", "space_group": "P4/mmm", "property": "Mössbauer parameters", "of": {"nucleus": "121Sb"}, "method": {"name": "r²SCAN", "program": "dft", "known_error": "In our tests its isomer shifts missed 16 measured ones by 0.5 mm/s on average, and its quadrupole couplings missed 83 measured ones of various elements, three of them Sb's, by 10% in the median."}, "notes": ["The parameters are for atoms at rest. Velocities are for the γ ray of 37.13 keV. The coupling is eQVzz, for the ground level's tabulated quadrupole moment Q of −543 mb (Stone, IAEA, INDC(NDS)-0833, 2021).", "The isomer shift is against InSb, from the density at the nucleus by a straight line that is fitted to the measured shifts of 16 sites. In our tests that line put InSb itself at +0.47 mm/s, and not at zero. How well it ranks similar crystals hasn't been tested.", "Spin–orbit coupling is left out, which can move the gradients at and beside Sn and Sb. In our tests it moved some heavy elements' by next to nothing, and Bi's in Bi₂Se₃ by over half."], "caution": "Some of these results are doubtful; see the notes after them.", "structure": {"cell": {"a": 4.018, "c": 12.024}, "sites": [["Pd", "1a", 0, 0, 0], ["Pd", "2e", 0, 0.5, 0.5], ["Pd", "2g", 0, 0, 0.3341], ["Pd", "4i", 0, 0.5, 0.1662], ["Sn", "1c", 0.5, 0.5, 0], ["Sb", "2h", 0.5, 0.5, 0.3322]], "relaxed_in": "r²SCAN", "starting_structure": "a calculated one from the Alexandria database"}, "values": {"sites": {"Sb": {"isomer_shift_mm_per_s": 0.53, "quadrupole_coupling_mm_per_s": -0.67, "Vzz_1e21_V_per_m2": 1.52, "asymmetry": 0, "Vzz_axis": "along c"}}}, "ground_state": {"method": "r²SCAN", "program": "dft", "energy_above_hull_meV_per_atom": 48, "magnetic_order": "none"}, "notes_on_the_results": {"notes": ["At Sb, a coarser mesh of k-points changes the quadrupole coupling by 0.12 mm/s.", "By Löwdin's projections, Sb's valence shell holds 1.62 s and 3.14 p electrons, of which the p orbital along the axis of Vzz holds 1.03 electrons, and the two across it 1.05 each on average. These counts move charge from anions to cations, so they compare only between sites with like neighbours, and to about 0.03 electron. In our tests an imbalance of under 0.2 electron followed the gradient poorly. In a few test crystals an s electron was worth about −19 mm/s of shift, and a p electron +1."]}, "run_times": {"this_property": ["r²SCAN single point with electric field gradients (12 atoms, 968 k-points): 16 s on 16 vCPUs (Intel Xeon).", "r²SCAN single point with electric field gradients (12 atoms, 432 k-points): 20 s on 4 vCPUs (AMD EPYC).", "r²SCAN single point (12 atoms, 432 k-points): 32 s on 4 vCPUs (AMD EPYC).", "Together these used 7.7 vCPU-minutes."]}}